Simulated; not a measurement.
{"formula": "Sn2TeSe", "space_group": "R-3m", "property": "relaxed structure and formation energy", "method": {"name": "r²SCAN+rVV10", "program": "our DFT code"}, "notes": ["A learned potential took the relaxation's first steps, and DFT finished it. No distortion of lower symmetry was looked for, except any that an order of spins or orbitals brings, so the crystal may be unstable against one.", "The values with spin–orbit coupling rest on a further run, with no atom moved. All the others leave it out. In our tests on six compounds, our DFT code and VASP differed by 0.01 eV per atom on average in the coupling's effect on the formation energy.", "The hull is built from a list of measured and predicted phases of these elements, in the same method. Most of those were relaxed by a learned potential and then loosely by DFT, which in a few left the potential's cell as it was.", "The formation energy is relative to grey Sn, trigonal Te and trigonal Se.", "Our list of phases has no other structure of this formula, so none was compared.", "Its two gaps alone don't show whether spin–orbit coupling has inverted the bands."], "caution": "Some of these results are doubtful; see the notes after them.", "values": {"formation_energy_eV_per_atom": -0.353, "energy_above_hull_meV_per_atom": 28, "cohesive_energy_eV_per_atom": 3.39, "band_gap_eV": 0.0, "states_at_fermi_level_per_eV_per_atom": 0.006, "unenhanced_sommerfeld_coefficient_mJ_per_K2_per_mol_of_atoms": 0.015, "density_g_per_cm3": 6.32, "volume_Å3_per_atom": 29.16, "magnetic_order": "none", "formation_energy_with_spin_orbit_eV_per_atom": -0.341, "band_gap_with_spin_orbit_eV": 0.12, "dimensions_of_bonding": 3, "is_polar": false, "nearest_neighbours_Å": {"Sn–Se": 3.01, "Sn–Te": 3.15}, "neighbours": {"Sn": "3 Se at 3.01 Å and 3 Te at 3.15 Å [SnSe₃Te₃ octahedron]", "Te": "6 Sn at 3.15 Å", "Se": "6 Sn at 3.01 Å"}, "lowest_mixture_of_other_formulas": [{"formula": "SnSe", "space_group": "Pnma", "share_of_atoms": 0.5, "formation_energy_eV_per_atom": -0.478, "structure_is_from": "the Materials Project"}, {"formula": "SnTe", "space_group": "Fm-3m", "share_of_atoms": 0.5, "formation_energy_eV_per_atom": -0.283, "structure_is_from": "the Materials Project"}], "energy_above_that_mixture_meV_per_atom": 28}, "structure": {"cell": {"a": 4.359, "c": 21.262}, "sites": [["Sn", "6c", 0, 0, 0.2445], ["Te", "3a", 0, 0, 0], ["Se", "3b", 0, 0, 0.5]], "relaxed_in": "r²SCAN+rVV10", "before_relaxation": {"source": "a calculated one from the Alexandria database", "space_group": "R-3m", "cell": {"a": 4.403, "c": 21.525}, "sites": [["Sn", "6c", 0, 0, 0.2445], ["Te", "3a", 0, 0, 0], ["Se", "3b", 0, 0, 0.5]]}}, "notes_on_the_results": {"notes": ["Its filled and empty bands overlap or come close between the points of the k-mesh that was tried first. So its energy is from a series of denser meshes, the last two of which agree within 1 meV per atom.", "The states at the Fermi level are averaged over about 0.1 eV. The mesh of k-points doesn't resolve so few, so they and the Sommerfeld coefficient are only rough.", "Through its 3 Te and 3 Se, Sn shares edges with 12 Sn, and corners with 6 Sn (Sn–Se/Te–Sn 180°).", "The relaxed crystal is itself among the listed phases, one from Alexandria.", "No moments survive from a start with parallel spins.", "It has no gap, as the valence and conduction bands overlap, by at least 0.04 eV.", "Its bands, in r²SCAN+rVV10, touch or overlap only slightly, and that functional can close a real gap."], "on_the_method": {"known_error": "On compounds with a large volume per atom in our tests, it missed measured formation enthalpies by 0.06 eV per atom and volumes by 1.7% on average. Its competing phases and elements may have used any of our builds. Put on one zero, their energies agreed within 0.13 meV per atom in nine of ten, but about one magnetic run in fifty ended in another state."}}, "run_times": {"relaxation_and_ground_state": ["The learned potential PET-MAD, first guess at the structure, which DFT may not use (4 atoms): 19 s on 4 vCPUs (AMD EPYC).", "Our DFT code, r²SCAN+rVV10 single point, 4 runs (4 atoms): from 5 s (108 k-points, light settings) to 7 s (392 k-points) on 4 vCPUs (AMD EPYC), summing to 25 s.", "Our DFT code, r²SCAN+rVV10 relaxation (4 atoms, 392 k-points, 5 steps): 12 s on 4 vCPUs (AMD EPYC).", "Our DFT code, r²SCAN+rVV10 single point with band energies, 4 runs (4 atoms, 196 k-points): from 7 s (bands at 31 k-points) to 9 s (bands at 52 k-points) on 4 vCPUs (AMD EPYC), summing to 34 s.", "Our DFT code, r²SCAN+rVV10 single point with band energies (4 atoms, 196 k-points, bands at 664 k-points): 9 s on 16 vCPUs (AMD EPYC).", "Our DFT code, r²SCAN+rVV10 relaxation, 2 runs (4 atoms): 41 s (2,048 k-points, 4 steps) and 71 s (5,324 k-points, 3 steps) on 4 vCPUs (Intel Xeon).", "Our DFT code, r²SCAN+rVV10 single point (4 atoms, 5,324 k-points): 50 s on 4 vCPUs (Intel Xeon).", "Our DFT code, r²SCAN+rVV10 single point with band energies, 5 runs (4 atoms, 500 k-points): from 7 s (bands at 34 k-points) to 21 s (bands at 665 k-points) on 4 vCPUs (Intel Xeon), summing to 61 s.", "Our DFT code, r²SCAN+rVV10 single point with density of states (4 atoms, 1,323 k-points): 68 s on 4 vCPUs (Intel Xeon).", "Our DFT code, r²SCAN+rVV10+SOC single point with density of states (4 atoms, 1,323 k-points): 2.2 min on 4 vCPUs (Intel Xeon).", "Our DFT code, r²SCAN+rVV10+SOC single point with band energies, 2 runs (4 atoms, 1,323 k-points): 40 s (with a search for the band edges over many further k-points) and 50 s (bands at 10 k-points) on 4 vCPUs (Intel Xeon).", "Together these used 42 vCPU-minutes."]}}